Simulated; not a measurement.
{"formula": "CaPuO2(SeO3)2", "space_group": "P-1", "property": "effective masses", "method": {"name": "r²SCAN without spin–orbit coupling or phonons, as the bare bands' conductivity masses, averaged over each edge's carriers at 300 K", "program": "The DFT code and BoltzTraP2 26.3.1"}, "notes": ["A carrier's mass is the harmonic mean over directions.", "The distance to the next band is the least at one k-point, among the states within 0.1 eV of the edge.", "A density-of-states mass is that of one band with both spins which would hold as many carriers.", "The moments are held in their order, which a real crystal may have lost at 300 K. Another order, even of nearly the same energy, can halve or double a heavy mass.", "Values are capped at 50 mₑ. A heavier mass is only rough, and the interpolation's noise can make it far too light.", "In reality an actinide's 5f bands are much changed by spin–orbit coupling and by correlation, which are left out, so the figures for any edge that is made of them are only a rough guide.", "Coordinates of k are in the reciprocal axes of the conventional cell.", "The remaining notes are on the crystal's structure and ground state.", "A partly filled 5f shell has several states in r²SCAN, and a calculation can end in one that is up to 0.1 eV per atom above the lowest, with another gap and another ranking of the magnetic orders.", "r²SCAN puts the filled 5f levels of plutonium too high and the empty ones too low, so the real gap may be much wider than r²SCAN's, as it was by 1.5 to 2 eV in our tests of three dioxides.", "r²SCAN can choose the wrong magnetic order, or give one to a crystal that really has none."], "caution": "Some of these results are doubtful; see the notes after them.", "structure": {"cell": {"a": 5.623, "b": 6.638, "c": 11.047, "alpha": 104.3, "beta": 94.16, "gamma": 110.17}, "sites": [["Ca", "2i", 0.1668, 0.2531, 0.444], ["Pu", "2i", 0.3367, 0.7406, 0.8299], ["Se", "2i", 0.1903, 0.1904, 0.8738], ["Se", "2i", 0.2339, 0.7041, 0.3533], ["O", "2i", 0.0579, 0.5108, 0.6447], ["O", "2i", 0.0679, 0.6546, 0.902], ["O", "2i", 0.1592, 0.9736, 0.7448], ["O", "2i", 0.187, 0.911, 0.459], ["O", "2i", 0.389, 0.4147, 0.836], ["O", "2i", 0.3961, 0.1759, 0.2472], ["O", "2i", 0.3989, 0.1296, 0.967], ["O", "2i", 0.4248, 0.6201, 0.4353]], "relaxed_in": "r²SCAN", "starting_structure": "a guess, made by putting other elements into another crystal's structure, and relaxing or resizing it with learned potentials"}, "values": {"electron_mass_mₑ": 34, "electron_masses_by_direction_mₑ": {"at 19° from b": 16, "at 9° from [111]": 42, "at 29° from a": "over 50"}, "electron_density_of_states_mass_mₑ": 11, "effective_density_of_conduction_states_at_300_K_per_cm3": 9.7e+20, "conduction_bottom_at": "zone-boundary point k = (0.5, 0, −0.5)", "distance_to_the_next_conduction_band_of_its_spin_eV": 0.01, "distance_to_the_conduction_bottom_of_the_other_spin_eV": 0.34, "hole_mass_mₑ": 7.0, "hole_masses_by_direction_mₑ": {"at 5° from the normal to the bc plane": 5.1, "at 5° from c": 6.3, "at 15° from b": 14}, "hole_density_of_states_mass_mₑ": 4.6, "effective_density_of_valence_states_at_300_K_per_cm3": 2.5e+20, "valence_top_at": "zone-boundary point k = (0, 0.5, −0.5)", "distance_to_the_next_valence_band_of_its_spin_eV": 0.02, "distance_to_the_valence_top_of_the_other_spin_eV": 0.04}, "ground_state": {"method": "r²SCAN", "program": "dft", "energy_above_hull_meV_per_atom": 12, "magnetic_order": "ferromagnetic", "kind_of_order_is_decided_in_this_method": false}, "notes_on_the_results": {"notes": ["Electrons, whose edge lies at the zone-boundary point k = (0.5, 0, −0.5): 16.1 mₑ at 19° from b, 42.5 at 9° from [111] and 260 at 29° from a, with a harmonic mean of 33.6. Their density-of-states mass, that of one band with both spins which would hold as many carriers as all their valleys do, is 11.5 mₑ. At the edge's own wavevector, the next band of its spin lies 0.06 eV higher. Among the states within 0.1 eV of the edge, that vertical distance falls to about 0.01 eV. The other spin's edge lies about 0.34 eV higher.", "The gap of these bands, 1.32 eV, is well under HSE06's, 2.50, so their edges may be other states than the real ones, or have other shapes.", "The remaining notes are on the crystal's structure and ground state.", "The ground state's moments on plutonium are the spins alone, without the orbital moments that spin–orbit coupling brings. The real moments on plutonium, and their order, may be quite different, or they may vanish.", "The magnetic order is undecided, since the lowest states are too close to rank with confidence."], "on_the_method": {"known_error": "We have no test on magnets or on bands as narrow as its electrons' and holes', whose masses depend strongly on the functional, and whose real carriers often hop as small polarons."}}, "run_times": {"this_property": ["r²SCAN single point with band energies, 5 runs (24 atoms, 120 k-points, spin-polarised): from 72 s (bands at 139 k-points) to 5.4 min (bands at 307 k-points) on 16 vCPUs, summing to 17 min.", "BoltzTraP2, band interpolation and Boltzmann transport (24 atoms, 16 bands, 492 irreducible k-points): 14 s on 4 vCPUs (AMD EPYC).", "Together these used 4.4 vCPU-hours."]}}